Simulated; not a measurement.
{"formula": "Ce2FeO2S2", "space_group": "C2/m", "property": "relaxed structure and formation energy", "method": {"name": "r²SCAN", "program": "dft", "known_error": "On compounds other than oxides and halides in our tests, it missed measured formation enthalpies by 0.06 eV per atom and volumes by 1.6% on average. Its competing phases and elements may have used any of our builds. Put on one zero, their energies agreed within 0.13 meV per atom in nine of ten, but about one magnetic run in fifty ended in another state."}, "notes": ["A learned potential took the relaxation's first steps, and DFT finished it. No distortion of lower symmetry was looked for, except any that an order of spins or orbitals brings, so the crystal may be unstable against one.", "The hull is built from a list of measured and predicted phases of these elements, in the same method. Most of those were relaxed by a learned potential and then loosely by DFT, which in a few left the potential's cell as it was.", "In our tests the cohesive energies of 22 transition metals missed by 0.4 eV per atom on average, and a compound carries its elements' errors in proportion.", "Our list of phases has no other structure of this formula, so none was compared.", "r²SCAN leaves the 4f electron of trivalent Ce at the Fermi level, which can make an insulator a metal. A partly filled 4f shell has several states in r²SCAN, and a calculation can end in one that is up to 0.1 eV per atom above the lowest.", "Its gap is called direct or indirect in the zone of the magnetic cell, which is twice as large as the crystal's primitive cell and folds its bands.", "Beside the open 4f shell of trivalent Ce, Eu or Yb, the gap in r²SCAN usually opens at the 4f levels, and was 4 to 8 times too narrow in our tests on five oxides.", "r²SCAN can choose the wrong magnetic order, or give one to a crystal that really has none.", "The moment on Ce is the spin alone, without the orbital moment, which opposes the spin and is usually larger.", "r²SCAN puts the magnetic metals Cr, Fe and Co too low in energy beside many of their compounds, so this crystal's energy above the hull may be too high."], "values": {"formation_energy_eV_per_atom": -2.511, "energy_above_hull_meV_per_atom": 83, "cohesive_energy_eV_per_atom": 5.97, "band_gap_eV": 0.6, "gap_is_direct": false, "least_direct_gap_eV": 0.67, "density_g_per_cm3": 5.7, "volume_Å3_per_atom": 17.98, "magnetic_order": "antiferromagnetic", "kind_of_order_is_decided_in_this_method": true, "net_moment_μB_per_formula_unit": 0.0, "dimensions_of_bonding": 3, "is_polar": false, "nearest_neighbours_Å": {"Fe–O": 1.93, "Ce–O": 2.32, "Fe–S": 2.72}, "neighbours": {"Ce": "3 O (2 at 2.32 and 1 at 2.41 Å), 5 S (1 at 2.97, 2 at 3.07 and 2 at 3.27 Å), 3 Fe (1 at 3.48 and 2 at 3.54 Å) and 5 Ce (1 at 3.71, 2 at 3.77 and 2 at 3.86 Å)", "Fe": "2 O at 1.93 Å (180° apart) and 4 S at 2.72 Å [FeO₂S₄ octahedron]", "O": "1 Fe at 1.93 Å and 3 Ce (2 at 2.32 and 1 at 2.41 Å)", "S": "2 Fe at 2.72 Å and 5 Ce (1 at 2.97, 2 at 3.07 and 2 at 3.27 Å)"}, "shortest_distances_of_other_pairs_Å": {"Fe–Fe": 3.86}, "lowest_mixture_of_other_formulas": [{"formula": "Ce3O3S2", "space_group": "Pnma", "share_of_atoms": 0.762, "formation_energy_eV_per_atom": -3.267, "structure_is_from": "the Materials Project"}, {"formula": "FeS", "space_group": "P4/nmm", "share_of_atoms": 0.191, "formation_energy_eV_per_atom": -0.55, "structure_is_from": "the Materials Project"}, {"formula": "Fe", "share_of_atoms": 0.048}], "energy_above_that_mixture_meV_per_atom": 83}, "structure": {"cell": {"a": 11.171, "b": 3.856, "c": 6.852, "beta": 121.5}, "sites": [["Ce", "4i", 0.1889, 0, 0.7269], ["Fe", "2a", 0, 0, 0], ["O", "4i", 0.1934, 0, 0.0818], ["S", "4i", 0.4392, 0, 0.6817]], "relaxed_in": "r²SCAN", "before_relaxation": {"source": "a calculated one from the Alexandria database", "space_group": "C2/m", "cell": {"a": 11.264, "b": 3.827, "c": 6.833, "beta": 121.21}, "sites": [["Ce", "4i", 0.1843, 0, 0.7251], ["Fe", "2a", 0, 0, 0], ["O", "4i", 0.199, 0, 0.0869], ["S", "4i", 0.4395, 0, 0.6821]]}}, "notes_on_the_results": {"notes": ["Through its 3 O and 5 S, Ce shares faces with 3 Ce and 1 Fe, edges with 6 Ce and 3 Fe, and corners with 4 Ce and 4 Fe. Through its 2 O and 4 S, Fe shares faces with 2 Ce, edges with 6 Ce and 2 Fe, and corners with 8 Ce.", "The formation energy is relative to fcc Ce, ferromagnetic bcc Fe, O₂ molecules and orthorhombic S₈.", "The relaxed crystal is itself among the listed phases, one from Alexandria."]}, "run_times": {"relaxation_and_ground_state": ["The learned potential PET-OMat, first guess at the structure, which DFT may not use (7 atoms): 6 s on 4 vCPUs (AMD EPYC).", "r²SCAN single point, 7 runs (spin-polarised): from 56 s (7 atoms, 108 k-points, light settings) to 6.3 min (14 atoms, 54 k-points, light settings) on 4 vCPUs (Intel Xeon), summing to 18 min.", "r²SCAN relaxation (7 atoms, 192 k-points, spin-polarised, 9 steps): 86 s on 16 vCPUs (Intel Xeon).", "r²SCAN single point, 6 runs (spin-polarised): from 8 s (14 atoms, 60 k-points, light settings) to 54 s (14 atoms, 180 k-points) on 16 vCPUs (Intel Xeon), summing to 2.0 min.", "r²SCAN single point, 9 runs: from 8 s (7 atoms, 108 k-points, light settings) to 47 s (7 atoms, 300 k-points, spin-polarised) on 4 vCPUs (Intel Xeon), summing to 3.1 min.", "r²SCAN relaxation (14 atoms, 180 k-points, spin-polarised, 5 steps): 77 s on 16 vCPUs (Intel Xeon).", "r²SCAN single point with band energies, 2 runs (14 atoms, 180 k-points, spin-polarised): 39 s (bands at 14 k-points) and 79 s (bands at 246 k-points) on 16 vCPUs (Intel Xeon).", "Together these used 3.2 vCPU-hours."]}}